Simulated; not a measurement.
{"material": "amorphous Zr₀.₉Al₀.₁O₁.₉₅ on monolayer WSe₂", "family": "amorphous insulators on monolayer channels", "design": {"channel": "WSe2", "host": "Zr", "guest": "Al", "share": 0.1, "nitrogen": 0}, "what": "one periodic stack of amorphous Zr₀.₉Al₀.₁O₁.₉₅ and monolayer WSe₂, with two interfaces", "formula": "Al4W12Zr36H8O82Se24", "method": "A stack is periodic, with one perfect trigonal prismatic sheet of 12 formula units between the two faces of a film of the insulator. The film was melted and quenched alone by the learned potential PET-MAD, with every mass set to 25 u, and four hydrogens on each face, which extra anions balance (two H₂O in an oxide). Restraints kept it within 21 Å, the anions apart, and each hydrogen on an anion near its face. That potential, with D3's dispersion, laid the sheet on the film and set the stack's height. Then r²SCAN+rVV10 relaxed its atoms for up to about eight steps at Γ, and r²SCAN at one other k-point lined up the sheet and the film's middle by the potentials at their atoms. The insulator's edges are medians over 6 cells of the glass alone, which PET-MAD quenched and r²SCAN relaxed. They are from PBE0 with 1/ε∞ of exact exchange, in one snapshot of PET-MAD's zero-point and 300 K vibrations. The sheet is cut from the 2H crystal, as r²SCAN+rVV10 relaxes that. Its edges are the free sheet's in HSE06, each moved as spin–orbit coupling moves r²SCAN's. The code is our DFT code, but for the crystal, the spin–orbit shifts and the glass's ε∞, which are VASP's.", "check_against_measurements": {"summary": "This method failed its check, against 20 barriers for holes by photoemission on MoS₂ and WS₂ of one or more layers. A change of insulator was 1.31 eV off (root mean square), where 0.5 was allowed and predicting no change gives 1.28. The values were 1.0 eV off, and the worst, one each of TiO₂ and ZnO, 2.5 eV. Three changes of channel on silica were 0.95 eV off, against 0.57. Six conduction edges by internal photoemission were from 0.4 eV too low to 1.4 eV too high. These figures are from before hydrogen was tethered to the anions in the melt. The channel's gap, which the barrier for electrons subtracts, is unchecked, as are the density, the permittivity and the bonds.", "properties": {}}, "caveats": ["The barriers rest on the dipoles of the film's faces, which the potential and the assumed amount of hydrogen set, and the standard errors leave that out. The potential feels no long-range field, and nothing keeps a film unpolarised. So a stack's barriers are for the film's middle, between faces whose own can differ by 2 eV. An insulator that is grown on a sheet may meet it quite differently, and its screening of the sheet's gap isn't included.", "A stack has a gap if r²SCAN gives it over 0.3 eV at its one k-point. The others are averaged in, and the mean is unsound if they are the majority.", "By our own rule, a cell is partly crystallised if its cations' strongest Bragg peak is over half a perfect crystal's. Glassy ones have 0.15 to 0.4 of it, and some lie between.", "The hybrid's gaps of these glasses can miss those of real films by about 2 eV either way. Silica's is 9.9 eV against a measured 8.9 (Afanas'ev and Stesmans, 2000).", "The quick quench leaves defects in some films, such as molecules of water, or silicon with under four anions."], "this_stack": {"electron_barrier_ev": 0.732, "hole_barrier_ev": 3.151, "r2scan_gap_at_one_k_point_ev": 2.281}, "mean_of_all_stacks": {"electron_barrier_ev": 1.138, "hole_barrier_ev": 2.744, "percent_with_a_gap": 100.0}, "partly_crystallised": false, "strongest_bragg_peak_of_the_cations": 0.305, "closest_pair_across_without_hydrogen": {"atoms": "Se–O", "angstrom": 2.93}, "hydrogens_on_no_anion": 0, "oxygens_with_two_or_more_hydrogens": 0, "quench_ps": 14.4, "structure_from_learned_potential": {"lattice_angstrom": [[11.424, 0.0, 0.0], [-5.712, 9.894, 0.0], [0.0, 0.0, 23.004]], "sites_fractional": [["W", 0.1716, 0.652, 0.0834], ["Se", 0.8385, 0.3182, 0.0106], ["Se", 0.8377, 0.3188, 0.1555], ["W", 0.3386, 0.9861, 0.0839], ["Se", 0.0063, 0.6531, 0.0113], ["Se", 0.0045, 0.6517, 0.1556], ["W", 0.1713, 0.1522, 0.084], ["Se", 0.8385, 0.8187, 0.0113], ["Se", 0.8382, 0.8186, 0.1558], ["W", 0.3383, 0.4842, 0.0842], ["Se", 0.005, 0.1512, 0.0112], ["Se", 0.0043, 0.1519, 0.1564], ["W", 0.5059, 0.8192, 0.0839], ["Se", 0.1719, 0.4831, 0.0127], ["Se", 0.1692, 0.4848, 0.1548], ["W", 0.505, 0.3188, 0.0837], ["Se", 0.1722, 0.9862, 0.0117], ["Se", 0.1715, 0.9852, 0.1561], ["W", 0.6718, 0.6517, 0.0836], ["Se", 0.338, 0.3183, 0.0114], ["Se", 0.3385, 0.3182, 0.1564], ["W", 0.8384, 0.9854, 0.0837], ["Se", 0.5047, 0.6517, 0.012], ["Se", 0.505, 0.6522, 0.1562], ["W", 0.6722, 0.1523, 0.0834], ["Se", 0.3393, 0.8189, 0.012], ["Se", 0.3381, 0.8186, 0.1557], ["W", 0.8382, 0.4849, 0.083], ["Se", 0.5049, 0.1519, 0.0113], ["Se", 0.506, 0.1524, 0.1558], ["W", 0.0052, 0.8193, 0.0835], ["Se", 0.6716, 0.4852, 0.011], ["Se", 0.6723, 0.4852, 0.1556], ["W", 0.0034, 0.3167, 0.0835], ["Se", 0.6719, 0.9851, 0.0112], ["Se", 0.6719, 0.9861, 0.1559], ["Al", 0.6073, 0.3549, 0.507], ["O", 0.7161, 0.1924, 0.7095], ["O", 0.226, 0.9595, 0.7483], ["O", 0.1282, 0.3057, 0.8779], ["Zr", 0.0958, 0.7052, 0.8666], ["O", 0.2832, 0.8945, 0.882], ["Zr", 0.8042, 0.533, 0.7967], ["O", 0.1236, 0.4835, 0.4167], ["O", 0.0228, 0.3381, 0.5185], ["Zr", 0.9715, 0.7523, 0.699], ["O", 0.5044, 0.9103, 0.2906], ["Zr", 0.5924, 0.2385, 0.7616], ["O", 0.686, 0.9469, 0.7098], ["O", 0.8934, 0.5377, 0.5431], ["O", 0.42, 0.1395, 0.8158], ["Zr", 0.5842, 0.8073, 0.5323], ["O", 0.6543, 0.3733, 0.6822], ["O", 0.4386, 0.3814, 0.6357], ["O", 0.7137, 0.4124, 0.36], ["O", 0.2972, 0.5505, 0.7667], ["Al", 0.7849, 0.5619, 0.4036], ["Zr", 0.49, 0.8985, 0.3774], ["O", 0.1829, 0.2002, 0.7044], ["O", 0.8598, 0.0812, 0.4574], ["O", 0.1506, 0.1446, 0.4755], ["O", 0.4521, 0.8469, 0.4795], ["O", 0.193, 0.3058, 0.3793], ["O", 0.6401, 0.3834, 0.5819], ["O", 0.0144, 0.9324, 0.3934], ["Zr", 0.5552, 0.6433, 0.3871], ["Al", 0.7249, 0.1407, 0.4697], ["Zr", 0.3687, 0.9366, 0.7981], ["O", 0.3354, 0.1123, 0.5913], ["O", 0.0187, 0.819, 0.8953], ["O", 0.4222, 0.1644, 0.7012], ["O", 0.8956, 0.5384, 0.879], ["O", 0.9573, 0.4277, 0.3075], ["O", 0.0927, 0.9335, 0.6424], ["O", 0.4894, 0.4488, 0.3742], ["O", 0.3186, 0.8663, 0.5903], ["O", 0.6965, 0.175, 0.2795], ["O", 0.3924, 0.6765, 0.3799], ["O", 0.9358, 0.8996, 0.7345], ["Zr", 0.1462, 0.592, 0.7279], ["O", 0.7316, 0.653, 0.8357], ["Zr", 0.2132, 0.4894, 0.8492], ["O", 0.8041, 0.9212, 0.8571], ["O", 0.5348, 0.1029, 0.6169], ["Zr", 0.2694, 0.1579, 0.7781], ["O", 0.8357, 0.312, 0.4442], ["Zr", 0.2252, 0.6646, 0.5934], ["O", 0.7067, 0.5154, 0.4737], ["O", 0.7612, 0.8169, 0.5012], ["O", 0.9262, 0.5192, 0.7106], ["Zr", 0.8193, 0.677, 0.5364], ["O", 0.5099, 0.6354, 0.4704], ["O", 0.332, 0.1416, 0.383], ["O", 0.9982, 0.8419, 0.5276], ["O", 0.8996, 0.14, 0.6594], ["Zr", 0.9415, 0.8765, 0.8326], ["Zr", 0.9806, 0.4983, 0.4741], ["O", 0.4448, 0.3381, 0.5023], ["O", 0.7558, 0.6949, 0.3872], ["O", 0.2378, 0.4017, 0.6066], ["O", 0.2763, 0.9879, 0.4909], ["O", 0.3599, 0.3672, 0.774], ["Zr", 0.8402, 0.9046, 0.4219], ["Zr", 0.3011, 0.9676, 0.6635], ["O", 0.5775, 0.851, 0.6178], ["Zr", 0.0137, 0.0536, 0.6758], ["O", 0.3802, 0.6428, 0.5533], ["Zr", 0.5014, 0.7737, 0.703], ["O", 0.564, 0.7659, 0.7868], ["Zr", 0.7982, 0.2742, 0.3476], ["O", 0.8946, 0.1396, 0.7849], ["O", 0.9507, 0.6121, 0.42], ["O", 0.611, 0.6208, 0.577], ["O", 0.1776, 0.6015, 0.9026], ["O", 0.1695, 0.6419, 0.5075], ["O", 0.0467, 0.4662, 0.8003], ["O", 0.7634, 0.6315, 0.7256], ["O", 0.5908, 0.1952, 0.4945], ["O", 0.5989, 0.4143, 0.7908], ["Al", 0.4989, 0.2513, 0.6318], ["O", 0.6602, 0.857, 0.3834], ["Zr", 0.05, 0.2489, 0.4473], ["O", 0.511, 0.5888, 0.7042], ["Zr", 0.1134, 0.4131, 0.333], ["Zr", 0.2042, 0.9621, 0.409], ["Zr", 0.3074, 0.6151, 0.4613], ["O", 0.2587, 0.4747, 0.274], ["O", 0.5747, 0.0365, 0.8091], ["O", 0.9879, 0.7212, 0.789], ["Zr", 0.3421, 0.3006, 0.4212], ["O", 0.3072, 0.6307, 0.6675], ["Zr", 0.6362, 0.5406, 0.657], ["O", 0.777, 0.3373, 0.8012], ["Zr", 0.4494, 0.0162, 0.5328], ["Zr", 0.0292, 0.3031, 0.6029], ["O", 0.6591, 0.025, 0.5345], ["Zr", 0.9061, 0.2957, 0.7503], ["Zr", 0.549, 0.5722, 0.7993], ["O", 0.6396, 0.0858, 0.4004], ["O", 0.0484, 0.4994, 0.6151], ["O", 0.3028, 0.8745, 0.38], ["O", 0.9533, 0.2321, 0.3629], ["Zr", 0.4038, 0.4653, 0.5534], ["Zr", 0.2955, 0.4202, 0.6988], ["O", 0.2769, 0.422, 0.4812], ["O", 0.228, 0.7323, 0.7963], ["O", 0.058, 0.125, 0.5891], ["O", 0.8422, 0.6509, 0.6246], ["Zr", 0.6933, 0.0708, 0.6376], ["O", 0.1452, 0.7421, 0.6732], ["O", 0.8222, 0.2685, 0.6003], ["O", 0.1103, 0.0668, 0.8278], ["Zr", 0.7109, 0.9733, 0.7986], ["O", 0.415, 0.8966, 0.7131], ["O", 0.4253, 0.5473, 0.8711], ["O", 0.0884, 0.3803, 0.7005], ["Zr", 0.8396, 0.4428, 0.6236], ["Zr", 0.1466, 0.0316, 0.5475], ["H", 0.3024, 0.441, 0.249], ["H", 0.621, 0.3835, 0.3494], ["H", 0.4262, 0.8756, 0.2659], ["H", 0.6239, 0.081, 0.2766], ["H", 0.2743, 0.9623, 0.9032], ["H", 0.4672, 0.5912, 0.9074], ["H", 0.1011, 0.2154, 0.8638], ["H", 0.8918, 0.4525, 0.8829]]}, "structure_after_r2scan": {"lattice_angstrom": [[11.424, 0.0, 0.0], [-5.712, 9.894, 0.0], [0.0, 0.0, 23.004]], "sites_fractional": [["W", 0.1828, 0.6433, 0.083], ["Se", 0.8492, 0.3102, 0.0097], ["Se", 0.8493, 0.3107, 0.1554], ["W", 0.3498, 0.9775, 0.0836], ["Se", 0.0176, 0.6457, 0.011], ["Se", 0.0157, 0.6433, 0.1556], ["W", 0.1826, 0.1443, 0.0838], ["Se", 0.8488, 0.8099, 0.0106], ["Se", 0.8495, 0.8104, 0.1564], ["W", 0.3487, 0.4761, 0.0842], ["Se", 0.0155, 0.142, 0.0105], ["Se", 0.0152, 0.1439, 0.1562], ["W", 0.5166, 0.8113, 0.0839], ["Se", 0.1833, 0.4753, 0.0114], ["Se", 0.1795, 0.4757, 0.1552], ["W", 0.516, 0.3103, 0.0836], ["Se", 0.1831, 0.9784, 0.0114], ["Se", 0.1826, 0.9771, 0.1561], ["W", 0.6836, 0.6437, 0.0837], ["Se", 0.3491, 0.3104, 0.0111], ["Se", 0.3495, 0.3101, 0.1567], ["W", 0.849, 0.9763, 0.0835], ["Se", 0.5161, 0.6437, 0.012], ["Se", 0.5165, 0.644, 0.1565], ["W", 0.6827, 0.144, 0.083], ["Se", 0.3503, 0.8105, 0.0111], ["Se", 0.3486, 0.8097, 0.1559], ["W", 0.8495, 0.4769, 0.0827], ["Se", 0.5155, 0.1438, 0.0105], ["Se", 0.5167, 0.1438, 0.1561], ["W", 0.0157, 0.8109, 0.0834], ["Se", 0.682, 0.4769, 0.0105], ["Se", 0.6838, 0.4767, 0.156], ["W", 0.0147, 0.309, 0.0827], ["Se", 0.6827, 0.9768, 0.0106], ["Se", 0.6833, 0.9784, 0.1561], ["Al", 0.6038, 0.3561, 0.5066], ["O", 0.7151, 0.197, 0.7094], ["O", 0.2207, 0.9625, 0.7471], ["O", 0.1173, 0.305, 0.8777], ["Zr", 0.091, 0.7068, 0.8677], ["O", 0.2795, 0.8965, 0.8817], ["Zr", 0.7964, 0.5368, 0.7981], ["O", 0.1215, 0.4864, 0.4171], ["O", 0.0193, 0.3401, 0.5187], ["Zr", 0.9685, 0.7538, 0.6991], ["O", 0.5039, 0.9115, 0.29], ["Zr", 0.588, 0.2409, 0.7613], ["O", 0.681, 0.9503, 0.7114], ["O", 0.8909, 0.5399, 0.5433], ["O", 0.4147, 0.1427, 0.8147], ["Zr", 0.5819, 0.8101, 0.5327], ["O", 0.6529, 0.377, 0.6816], ["O", 0.4362, 0.3834, 0.6353], ["O", 0.7122, 0.4163, 0.3591], ["O", 0.2923, 0.5526, 0.7676], ["Al", 0.7816, 0.5642, 0.4034], ["Zr", 0.4889, 0.9018, 0.3757], ["O", 0.1795, 0.2024, 0.7034], ["O", 0.8577, 0.0846, 0.4568], ["O", 0.1484, 0.1478, 0.4744], ["O", 0.4486, 0.849, 0.4797], ["O", 0.1915, 0.3093, 0.3793], ["O", 0.637, 0.3837, 0.5813], ["O", 0.0111, 0.9346, 0.3929], ["Zr", 0.5514, 0.6453, 0.3865], ["Al", 0.723, 0.1417, 0.469], ["Zr", 0.3627, 0.9397, 0.798], ["O", 0.3332, 0.1148, 0.5904], ["O", 0.0158, 0.8232, 0.895], ["O", 0.4202, 0.1672, 0.7004], ["O", 0.8901, 0.5424, 0.8796], ["O", 0.9577, 0.4334, 0.3078], ["O", 0.0907, 0.9343, 0.6403], ["O", 0.4897, 0.4509, 0.3756], ["O", 0.3155, 0.868, 0.5897], ["O", 0.6979, 0.1746, 0.2801], ["O", 0.3903, 0.6803, 0.3806], ["O", 0.9341, 0.9023, 0.7334], ["Zr", 0.1434, 0.5954, 0.7287], ["O", 0.7226, 0.6527, 0.836], ["Zr", 0.2078, 0.4896, 0.8511], ["O", 0.8003, 0.9222, 0.8561], ["O", 0.5311, 0.1041, 0.6165], ["Zr", 0.2647, 0.1621, 0.7779], ["O", 0.8335, 0.3139, 0.444], ["Zr", 0.2217, 0.6661, 0.5942], ["O", 0.7048, 0.5165, 0.4737], ["O", 0.7582, 0.8209, 0.5023], ["O", 0.9239, 0.5215, 0.7109], ["Zr", 0.8158, 0.6784, 0.5362], ["O", 0.5075, 0.6377, 0.4705], ["O", 0.3278, 0.1434, 0.3831], ["O", 0.9936, 0.8441, 0.5256], ["O", 0.8942, 0.133, 0.6555], ["Zr", 0.9398, 0.8801, 0.8325], ["Zr", 0.9782, 0.5011, 0.474], ["O", 0.442, 0.3409, 0.5024], ["O", 0.7527, 0.6977, 0.3889], ["O", 0.235, 0.4066, 0.6066], ["O", 0.2731, 0.9895, 0.4899], ["O", 0.3519, 0.3696, 0.7749], ["Zr", 0.8378, 0.9068, 0.4223], ["Zr", 0.2986, 0.9698, 0.6628], ["O", 0.5766, 0.8532, 0.6185], ["Zr", 0.013, 0.0538, 0.6736], ["O", 0.3782, 0.6461, 0.5537], ["Zr", 0.4979, 0.7761, 0.7034], ["O", 0.5587, 0.768, 0.787], ["Zr", 0.7975, 0.2789, 0.3468], ["O", 0.887, 0.1446, 0.7859], ["O", 0.9476, 0.6145, 0.4202], ["O", 0.6085, 0.6218, 0.5769], ["O", 0.1732, 0.6039, 0.9027], ["O", 0.1661, 0.6429, 0.5083], ["O", 0.0431, 0.4704, 0.8011], ["O", 0.7621, 0.6354, 0.7253], ["O", 0.5859, 0.1963, 0.4935], ["O", 0.5916, 0.4171, 0.7881], ["Al", 0.4958, 0.2534, 0.6309], ["O", 0.6575, 0.8591, 0.3846], ["Zr", 0.0477, 0.2534, 0.4466], ["O", 0.5067, 0.5905, 0.7047], ["Zr", 0.1141, 0.4188, 0.3328], ["Zr", 0.1999, 0.9622, 0.4077], ["Zr", 0.3061, 0.6197, 0.4617], ["O", 0.2703, 0.4828, 0.2787], ["O", 0.5692, 0.0408, 0.8082], ["O", 0.9829, 0.7236, 0.7896], ["Zr", 0.3387, 0.3022, 0.4213], ["O", 0.303, 0.6305, 0.6683], ["Zr", 0.6324, 0.5427, 0.6575], ["O", 0.7705, 0.3422, 0.8015], ["Zr", 0.4458, 0.0172, 0.5317], ["Zr", 0.0258, 0.3041, 0.6026], ["O", 0.6565, 0.0272, 0.5341], ["Zr", 0.9021, 0.3029, 0.7521], ["Zr", 0.5398, 0.5731, 0.8002], ["O", 0.6374, 0.0873, 0.4002], ["O", 0.0451, 0.5016, 0.6156], ["O", 0.3011, 0.8763, 0.3804], ["O", 0.9533, 0.2379, 0.3628], ["Zr", 0.401, 0.4684, 0.5531], ["Zr", 0.2896, 0.4229, 0.6989], ["O", 0.274, 0.4258, 0.4812], ["O", 0.2222, 0.7352, 0.7963], ["O", 0.0623, 0.1317, 0.5879], ["O", 0.8395, 0.6547, 0.6243], ["Zr", 0.6903, 0.0729, 0.6382], ["O", 0.1426, 0.744, 0.6731], ["O", 0.8197, 0.2708, 0.601], ["O", 0.1056, 0.0702, 0.827], ["Zr", 0.7058, 0.9768, 0.7998], ["O", 0.4099, 0.8978, 0.7127], ["O", 0.4185, 0.5475, 0.8723], ["O", 0.0823, 0.3802, 0.7008], ["Zr", 0.8364, 0.4448, 0.6237], ["Zr", 0.145, 0.0338, 0.5458], ["H", 0.3177, 0.4413, 0.2619], ["H", 0.6197, 0.3888, 0.3483], ["H", 0.4375, 0.8684, 0.2597], ["H", 0.6257, 0.081, 0.2748], ["H", 0.2759, 0.964, 0.9057], ["H", 0.46, 0.5854, 0.9097], ["H", 0.0883, 0.2136, 0.8647], ["H", 0.881, 0.4553, 0.8875]]}, "definitions": "The barrier for holes is the channel's valence edge less the insulator's, and that for electrons is the insulator's conduction edge less the channel's. By our own rule, the glass's valence edge passes over one filled level for every 20 anions, which in oxides usually puts it 0.2 to 0.7 eV under the highest, and with nitrogen can put it further. Its conduction edge passes over up to as many empty levels that are spread over fewer than ten atoms.", "run_times": ["r²SCAN and HSE06 on the channel in our DFT code, 2 runs (3 to 12 atoms): 24 to 45 s each on 16 vCPUs (AMD EPYC, Intel Xeon).", "melt, quench and vibrations of the glass with PET-MAD, 6 runs (103 atoms): 2,084 to 2,220 s each on 4 vCPUs (AMD EPYC).", "r²SCAN relaxation of the glass in our DFT code, 6 runs (103 atoms): 127 to 911 s each on 16 vCPUs (AMD EPYC, Intel Xeon).", "levels of the glass in our DFT code, once with HSE06 and twice with dielectric-dependent PBE0, 6 runs (103 atoms): 203 to 425 s each on 16 vCPUs (AMD EPYC, Intel Xeon).", "melt and quench of the film with PET-MAD, 16 runs (130 atoms): 946 to 2,653 s each on 4 vCPUs (AMD EPYC, Intel Xeon).", "relaxation of the sheet on the film with PET-MAD and D3, 16 runs (166 atoms): 270 to 628 s each on 4 vCPUs (AMD EPYC, Intel Xeon).", "r²SCAN+rVV10 relaxation of the stack in our DFT code, 16 runs (166 atoms): 73 to 210 s each on 16 vCPUs (AMD EPYC, Intel Xeon)."]}